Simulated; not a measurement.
{"formula": "Mg2NiIn2", "space_group": "Ibam", "property": "relaxed structure and formation energy", "method": {"name": "r²SCAN", "program": "dft", "known_error": "On alloys and other crystals with few anions or none in our tests, it missed measured formation enthalpies by 0.05 eV per atom and volumes by 1.5% on average. Its competing phases and elements may have used any of our builds. Put on one zero, their energies agreed within 0.13 meV per atom in nine of ten, but about one magnetic run in fifty ended in another state."}, "notes": ["A learned potential took the relaxation's first steps, and DFT finished it. No distortion of lower symmetry was looked for, except any that an order of spins or orbitals brings, so the crystal may be unstable against one.", "The hull is built from a list of measured and predicted phases of these elements, in the same method. Most of those were relaxed by a learned potential and then loosely by DFT, which in a few left the potential's cell as it was.", "In our tests the cohesive energies of 22 transition metals missed by 0.4 eV per atom on average, and a compound carries its elements' errors in proportion.", "The states at the Fermi level are averaged over about 0.1 eV.", "The formation energy is relative to hcp Mg, ferromagnetic fcc Ni and tetragonal In.", "Our list of phases has no other structure of this formula, so none was compared."], "structure": {"cell": {"a": 6.282, "b": 12.008, "c": 5.379}, "sites": [["Mg", "8j", 0.1634, 0.1697, 0], ["Ni", "4a", 0, 0, 0.25], ["In", "8j", 0.1777, 0.4156, 0]], "relaxed_in": "r²SCAN", "before_relaxation": {"source": "a calculated one from the Alexandria database", "space_group": "Ibam", "cell": {"a": 6.498, "b": 12.186, "c": 5.296}, "sites": [["Mg", "8j", 0.1523, 0.1721, 0], ["Ni", "4a", 0, 0, 0.25], ["In", "8j", 0.1769, 0.4152, 0]]}}, "values": {"formation_energy_eV_per_atom": -0.132, "energy_above_hull_meV_per_atom": 53, "cohesive_energy_eV_per_atom": 2.71, "band_gap_eV": 0.0, "states_at_fermi_level_per_eV_per_atom": 0.49, "unenhanced_sommerfeld_coefficient_mJ_per_K2_per_mol_of_atoms": 1.15, "density_g_per_cm3": 5.52, "volume_Å3_per_atom": 20.29, "magnetic_order": "none", "dimensions_of_bonding": 3, "is_polar": false, "nearest_neighbours_Å": {"Ni–In": 2.63, "Mg–Ni": 2.65}, "neighbours": {"Mg": "2 Ni at 2.65 Å (61° apart), 6 In at 2.95 to 3.39 Å and 4 Mg (2 at 3.38 and 2 at 3.48 Å)", "Ni": "4 In at 2.63 Å, 4 Mg at 2.65 Å and 2 Ni at 2.69 Å", "In": "2 Ni at 2.63 Å (61° apart), 6 Mg at 2.95 to 3.39 Å and 3 In (1 at 3.02 and 2 at 3.37 Å)"}, "lowest_mixture_of_other_formulas": [{"formula": "MgNiIn", "space_group": "Fddd", "share_of_atoms": 0.6, "formation_energy_eV_per_atom": -0.218, "structure_is_from": "Alexandria"}, {"formula": "MgIn", "space_group": "P4/mmm", "share_of_atoms": 0.4, "formation_energy_eV_per_atom": -0.136, "structure_is_from": "the Materials Project"}], "energy_above_that_mixture_meV_per_atom": 53}, "notes_on_the_results": {"notes": ["No lower state came from starting with parallel or opposed spins."]}, "run_times": {"relaxation_and_ground_state": ["The learned potential PET-OMat, first guess at the structure, which DFT may not use (10 atoms): 7 s on 4 vCPUs (AMD EPYC).", "r²SCAN single point, 10 runs (10 atoms): from 10 s (147 k-points, light settings) to 32 s (147 k-points, spin-polarised, light settings) on 4 vCPUs, summing to 3.0 min.", "r²SCAN single point, 4 runs (20 atoms, spin-polarised, light settings): from 10 s (80 k-points) to 24 s (96 k-points) on 16 vCPUs (AMD EPYC), summing to 67 s.", "r²SCAN relaxation (10 atoms, 240 k-points, 6 steps): 14 s on 16 vCPUs (AMD EPYC).", "r²SCAN single point with band energies (10 atoms, 240 k-points, bands at 171 k-points): 10 s on 16 vCPUs (AMD EPYC).", "Together these used 37 vCPU-minutes."]}}